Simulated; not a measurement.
{"formula": "KAgSe", "space_group": "P4/nmm", "property": "large polarons", "method": {"name": "r²SCAN+rVV10, by Fröhlich's model and Feynman's solution of it, from the band masses, the Born charges and the vibrations at Γ, with the response to a field in r²SCAN", "program": "dft", "known_error": "In our tests on six simple semiconductors and halides, the electrons' coupling lay within 20% of the value that follows from measurements in five (listed by Devreese, arXiv:cond-mat/0004497) and was half of it in CuCl (whose measured phonon we took from memory), and holes, edges of d or f bands and compounds of Pb, Bi or Po weren't tested."}, "notes": ["Spin–orbit coupling is left out. Where an edge is made of the levels of Se, other than s levels, it can change that carrier's mass severalfold, and the other values change with the mass.", "Masses are in electron masses, at the polar phonons' energy from each band edge, and α is the Fröhlich coupling. The model leaves out short-range forces, which can trap a carrier whatever its α.", "The remaining notes are on the crystal's structure and ground state.", "A real form can lie above another if it is made at high pressure or temperature. DFT can also misrank two forms, as r²SCAN puts rutile above anatase, and hcp Co above bcc.", "r²SCAN+rVV10 puts Cu's and Ag's filled d levels too high, so such a compound's gap is typically 0.6 to 1.1 eV too narrow, and can close."], "caution": "Some of these results are doubtful; see the notes after them.", "values": {"electron_frohlich_coupling": 1.18, "electron_polaron_binding_meV": 21, "electron_polaron_mass_m_e": 0.23, "hole_frohlich_coupling": 2.92, "hole_polaron_binding_meV": 55, "hole_polaron_mass_m_e": null, "mean_longitudinal_polar_phonon_meV": 18}, "structure": {"origin_choice": 2, "cell": {"a": 4.463, "c": 7.643}, "sites": [["K", "2c", 0.25, 0.25, 0.34], ["Ag", "2a", 0.75, 0.25, 0], ["Se", "2c", 0.25, 0.25, 0.7808]], "relaxed_in": "r²SCAN+rVV10", "starting_structure": "a measured one from the Crystallography Open Database"}, "ground_state": {"method": "r²SCAN+rVV10", "program": "dft", "energy_above_hull_meV_per_atom": 8, "magnetic_order": "none"}, "notes_on_the_results": {"notes": ["ε∞ is 5.51 and ε₀ is 12.1, and 1/ε∞ − 1/ε₀, as a mean over directions, is 0.0985. The longitudinal polar modes that screen most lie between 10 and 21 meV.", "Electrons, at Γ: the conductivity mass is 0.18, and α uses ⟨√m⟩² = 0.18. Summed over the polar modes, α is 1.18, and with a mean phonon of 18 meV the length √(ħ/2mω) is 34.2 Å. The polaron is bound by 21.3 meV, and its mass is 0.23.", "Holes, at Γ: the conductivity mass is 1.1, and α uses ⟨√m⟩² = 1.1, over 2 bands. Summed over the polar modes, α is 2.92, and with a mean phonon of 18 meV the length √(ħ/2mω) is 13.6 Å. The polaron is bound by 55.4 meV, and its mass is 2.7. With the band's anisotropy, the coupling adds to the polaron's mass, to first order, as α = 3.99 would in a round band. The bands' mixing, which is left out, would make the polaron heavier. By direction and band, the masses run from about 0.17 to 80 or more, so one mass stands for them only roughly. The conductivity mass and the polaron's mass are unsure, since they depend on how the band is interpolated and averaged between the calculated directions. The band is no ellipsoid, and by a rough estimate its warping could change the polaron's mass by over a fifth. So the polaron's mass counts as no value. By another interpolation of the bands, summed over the whole zone with any other valleys, the conductivity mass is about 0.83 instead.", "Each band within 0.12 eV of an edge is calculated out to 0.4 Å⁻¹ from it, and interpolated smoothly between the calculated directions. The conductivity mass is from the carriers' mean squared speed in those bands, by Boltzmann's weights. Their kT is set to two fifths of the phonons' energy, so that a parabolic band's current would be carried at that energy.", "For the coupling and the range of masses, a band is taken as a parabola in each direction, which understates α and the polaron's mass where it flattens further out. Where it doesn't reach the phonons' energy, the parabola is fitted where it comes nearest to that, and is rough. In the coupling, a split-off band counts by its Boltzmann factor at 300 K, or is left out if it's over 0.04 eV away and flat in some direction. A polaron's mass is the conductivity mass times the factor that Feynman's whole solution gives for the ellipsoid that best fits its band.", "With so narrow a calculated gap, ε∞ and a light band's mass can be far off, and the polarons' values with them.", "The remaining notes are on the crystal's structure and ground state.", "The crystal lies 8 meV per atom above another structure of this formula, one built by analogy with a form of KCuSe, in space group P6_3/mmc."]}, "run_times": {"this_property": ["r²SCAN+rVV10 finite-difference Γ-point phonons with their ground state (6 atoms, 150 k-points): 1.7 min on 4 vCPUs (Intel Xeon Platinum 8488C).", "r²SCAN DFPT permittivity and Born charges with their ground state (6 atoms, 150 k-points, 600-point k-mesh for the density and further k-points of its own for the field's response): 2.9 min on 4 vCPUs (Intel Xeon Platinum 8259CL).", "r²SCAN+rVV10 single point with band energies (6 atoms, 150 k-points, bands at 49 k-points): 12 s on 4 vCPUs (Intel Xeon).", "Together these used 19 vCPU-minutes."]}}